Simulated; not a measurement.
{"material": "Ru(0001) on Pt₂Si(112) (ThH₂ structure)", "family": "metal films on silicides and a germanide", "design": {"metal": "Ru(0001)", "substrate": "Pt2Si(112)"}, "interface": "Ru(0001) on Pt₂Si(112) (ThH₂ structure)", "metal_structure": "hcp", "model": "A clean film on a clean face, at 0 K. It is strained to a common cell with at least six of its atoms to a layer, and never to a smaller one or a multiple of that, even where the two lattices match, so it usually meets the face at many different sites. The work of adhesion is the work to part them, or twice the metal's surface energy if that is less. The contact angle follows from it by the Young–Dupré equation.", "method": "r²SCAN+rVV10 with PAW at 450 eV, in the DFT code. The learned potential PET-MAD searched for the face's reconstruction and the film's placing, and DFT relaxed the lowest that it found, with the ceramic's lower half held and the film's outer layers rigid. There is no dipole correction. Each material's crystal and surface energy, and an insulator's band edges, were calculated once beforehand, and aren't among this design's timed runs.", "check_against_measurements": {"summary": "No measurement of wetting was found for these crystals, so the values are unchecked. On insulating oxides and halides, the same method's changes were 0.73 J/m² off, against 0.84 for predicting none.", "properties": {}}, "work_of_adhesion_J_per_m2": 3.93, "work_to_part_J_per_m2": 3.93, "work_to_part_before_sides_relax_J_per_m2": 4.24, "work_to_part_by_PET_MAD_J_per_m2": 3.13, "given_back_as_sides_relax_J_per_m2": {"film": 0.07, "ceramic": 0.24}, "contact_angle_degrees": 78, "metal_surface_energy_J_per_m2": 3.24, "ceramic_surface_energy_mean_of_both_faces_J_per_m2": 1.81, "first_layer_above_highest_ceramic_atom_angstrom": 2.06, "first_layer_to_nearest_ceramic_atom": {"Ru–Si": {"least_angstrom": 2.37, "mean_angstrom": 2.85, "film_atoms": 11, "film_atoms_near_the_least": 5, "near_means_within_angstrom": 0.35}, "Ru–Pt": {"least_angstrom": 2.56, "mean_angstrom": 2.72, "film_atoms": 11, "film_atoms_near_the_least": 11, "near_means_within_angstrom": 0.35}}, "in_the_top_angstrom_of_a_cell_of_the_bare_face": "1 Si and 2 Pt", "area_angstrom2": 67.9, "film_principal_strains": [0.0167, -0.0354], "angle_as_laid_between_film_shortest_in_plane_bond_and_face_shortest_repeat_degrees": 11.1, "k_mesh": [4, 3, 1], "crystals": ["Pt₂Si is indexed in I4/mmm, with a = 3.935 Å, c = 5.933 Å, as DFT relaxed it. It started from the Crystallography Open Database's entry 1539010, which PET-MAD relaxed first."], "structure_relaxed_by_PET_MAD": {"cell_angstrom": [[-5.564, 4.067, 0.0], [-5.564, -8.134, 0.0], [0.0, 0.0, 27.861]], "elements": ["Si", "Si", "Si", "Pt", "Pt", "Pt", "Pt", "Pt", "Pt", "Si", "Si", "Si", "Pt", "Pt", "Pt", "Pt", "Pt", "Pt", "Si", "Si", "Si", "Pt", "Pt", "Pt", "Pt", "Pt", "Pt", "Pt", "Pt", "Pt", "Pt", "Pt", "Pt", "Si", "Si", "Si", "Pt", "Pt", "Pt", "Pt", "Pt", "Pt", "Si", "Si", "Si", "Ru", "Ru", "Ru", "Ru", "Ru", "Ru", "Ru", "Ru", "Ru", "Ru", "Ru", "Ru", "Ru", "Ru", "Ru", "Ru", "Ru", "Ru", "Ru", "Ru", "Ru", "Ru", "Ru", "Ru", "Ru", "Ru", "Ru", "Ru", "Ru", "Ru", "Ru", "Ru", "Ru", "Ru", "Ru", "Ru", "Ru", "Ru", "Ru", "Ru", "Ru", "Ru", "Ru", "Ru"], "positions_angstrom": [[-8.349, -1.645, 5.5], [-8.349, -5.712, 5.5], [-2.785, -1.645, 5.5], [-9.694, -3.678, 5.642], [-4.129, 0.389, 5.642], [-4.129, -3.678, 5.642], [-7.008, -3.678, 5.645], [-1.443, 0.389, 5.645], [-7.008, 0.389, 5.645], [-5.566, -3.677, 7.542], [-5.566, -7.744, 7.542], [-5.566, 0.39, 7.542], [-6.951, -1.644, 7.583], [-6.951, -5.711, 7.583], [-1.387, -1.644, 7.583], [-4.179, -5.71, 7.583], [-4.179, 2.424, 7.583], [-4.179, -1.644, 7.583], [-8.346, -1.643, 9.574], [-8.346, -5.71, 9.574], [-2.782, -1.643, 9.574], [-9.738, -3.676, 9.574], [-4.173, 0.391, 9.574], [-4.173, -3.676, 9.574], [-6.955, -3.676, 9.574], [-1.391, 0.391, 9.574], [-6.955, 0.391, 9.574], [-6.945, -1.63, 11.608], [-6.967, -5.754, 11.617], [-1.393, -1.614, 11.533], [-4.171, -5.746, 11.534], [-4.156, 2.463, 11.617], [-4.174, -1.65, 11.626], [-5.57, -3.704, 11.607], [-5.571, -7.749, 11.661], [-5.561, 0.425, 11.618], [-9.714, -3.544, 13.628], [-4.249, 0.498, 13.624], [-4.163, -3.904, 13.564], [-6.904, -3.766, 13.611], [-1.437, 0.236, 13.636], [-7.006, 0.622, 13.57], [-8.049, -1.61, 13.761], [-8.324, -5.716, 13.766], [-3.172, -1.687, 13.856], [-4.566, -0.752, 15.98], [-1.933, -1.471, 15.863], [-5.074, 1.827, 15.941], [-6.583, -2.559, 15.985], [-4.074, -3.281, 16.068], [-7.091, -0.038, 16.067], [-8.628, -4.427, 15.929], [-6.059, -5.115, 15.943], [-9.162, -1.81, 15.85], [-8.101, -7.011, 15.938], [-5.566, -7.741, 15.978], [-6.035, -1.134, 18.106], [-3.482, -1.833, 18.071], [-6.548, 1.47, 18.064], [-8.09, -2.955, 18.03], [-5.569, -3.728, 18.064], [-3.034, -4.469, 18.08], [-10.1, -4.826, 18.043], [-7.562, -5.559, 18.032], [-5.042, -6.304, 18.081], [-4.029, 0.727, 18.051], [-7.069, -8.153, 18.069], [-4.549, -0.738, 20.233], [-2.019, -1.477, 20.233], [-5.054, 1.85, 20.233], [-6.572, -2.586, 20.233], [-4.043, -3.326, 20.233], [-7.078, 0.002, 20.233], [-8.596, -4.435, 20.233], [-6.066, -5.174, 20.233], [-9.101, -1.847, 20.233], [-8.09, -7.023, 20.233], [-5.56, -7.762, 20.233], [-6.066, -1.107, 22.361], [-3.537, -1.847, 22.361], [-6.572, 1.481, 22.361], [-8.09, -2.956, 22.361], [-5.56, -3.696, 22.361], [-3.031, -4.435, 22.361], [-10.113, -4.805, 22.361], [-7.584, -5.544, 22.361], [-5.054, -6.284, 22.361], [-4.043, 0.741, 22.361], [-7.078, -8.132, 22.361]]}, "structure_relaxed_by_DFT": {"cell_angstrom": [[-5.564, 4.067, 0.0], [-5.564, -8.134, 0.0], [0.0, 0.0, 27.861]], "elements": ["Si", "Si", "Si", "Pt", "Pt", "Pt", "Pt", "Pt", "Pt", "Si", "Si", "Si", "Pt", "Pt", "Pt", "Pt", "Pt", "Pt", "Si", "Si", "Si", "Pt", "Pt", "Pt", "Pt", "Pt", "Pt", "Pt", "Pt", "Pt", "Pt", "Pt", "Pt", "Si", "Si", "Si", "Pt", "Pt", "Pt", "Pt", "Pt", "Pt", "Si", "Si", "Si", "Ru", "Ru", "Ru", "Ru", "Ru", "Ru", "Ru", "Ru", "Ru", "Ru", "Ru", "Ru", "Ru", "Ru", "Ru", "Ru", "Ru", "Ru", "Ru", "Ru", "Ru", "Ru", "Ru", "Ru", "Ru", "Ru", "Ru", "Ru", "Ru", "Ru", "Ru", "Ru", "Ru", "Ru", "Ru", "Ru", "Ru", "Ru", "Ru", "Ru", "Ru", "Ru", "Ru", "Ru"], "positions_angstrom": [[-8.349, -1.645, 5.5], [-8.349, -5.712, 5.5], [-2.785, -1.645, 5.5], [-9.694, -3.678, 5.642], [-4.129, 0.389, 5.642], [-4.129, -3.678, 5.642], [-7.008, -3.678, 5.645], [-1.443, 0.389, 5.645], [-7.008, 0.389, 5.645], [-5.566, -3.677, 7.542], [-5.566, -7.744, 7.542], [-5.566, 0.39, 7.542], [-6.951, -1.644, 7.583], [-6.951, -5.711, 7.583], [-1.387, -1.644, 7.583], [-4.179, -5.71, 7.583], [-4.179, 2.424, 7.583], [-4.179, -1.644, 7.583], [-8.346, -1.643, 9.574], [-8.346, -5.71, 9.574], [-2.782, -1.643, 9.574], [-9.738, -3.676, 9.574], [-4.173, 0.391, 9.574], [-4.173, -3.676, 9.574], [-6.955, -3.676, 9.574], [-1.391, 0.391, 9.574], [-6.955, 0.391, 9.574], [-6.95, -1.628, 11.603], [-6.969, -5.753, 11.606], [-1.382, -1.612, 11.513], [-4.178, -5.742, 11.518], [-4.156, 2.468, 11.61], [-4.163, -1.654, 11.619], [-5.57, -3.697, 11.584], [-5.568, -7.746, 11.639], [-5.555, 0.416, 11.588], [-9.68, -3.527, 13.578], [-4.256, 0.498, 13.591], [-4.146, -3.916, 13.521], [-6.897, -3.777, 13.581], [-1.46, 0.235, 13.582], [-7.018, 0.632, 13.513], [-7.981, -1.603, 13.782], [-8.341, -5.715, 13.73], [-3.209, -1.69, 13.851], [-4.558, -0.736, 15.941], [-1.928, -1.455, 15.833], [-5.066, 1.842, 15.891], [-6.587, -2.561, 15.933], [-4.07, -3.278, 16.002], [-7.084, -0.027, 15.995], [-8.616, -4.417, 15.899], [-6.058, -5.114, 15.895], [-9.16, -1.811, 15.835], [-8.105, -7.001, 15.898], [-5.562, -7.745, 15.92], [-6.047, -1.127, 18.035], [-3.492, -1.84, 18.02], [-6.554, 1.465, 18.0], [-8.084, -2.959, 17.987], [-5.562, -3.713, 18.003], [-3.032, -4.452, 18.018], [-10.102, -4.812, 17.992], [-7.565, -5.556, 17.983], [-5.048, -6.308, 18.014], [-4.03, 0.734, 18.0], [-7.067, -8.14, 18.008], [-4.549, -0.736, 20.138], [-2.02, -1.475, 20.138], [-5.055, 1.852, 20.138], [-6.572, -2.584, 20.138], [-4.043, -3.324, 20.138], [-7.078, 0.004, 20.138], [-8.596, -4.433, 20.138], [-6.066, -5.172, 20.138], [-9.102, -1.845, 20.138], [-8.09, -7.021, 20.138], [-5.561, -7.76, 20.138], [-6.066, -1.105, 22.266], [-3.537, -1.845, 22.266], [-6.572, 1.483, 22.266], [-8.09, -2.954, 22.266], [-5.561, -3.693, 22.266], [-3.031, -4.433, 22.266], [-10.113, -4.803, 22.266], [-7.584, -5.542, 22.266], [-5.055, -6.282, 22.266], [-4.043, 0.743, 22.266], [-7.078, -8.13, 22.266]]}, "notes_on_the_results": {"warnings": ["The ceramic's top, from which the height is taken, is at its highest Si, and 0.20 Å above the bare face's. Of the atoms in its outer 1 Å, 2 of 3 Si have risen by 0.14 to 0.21 Å. The rest have kept their heights within 0.1 Å.", "The ceramic itself would cleave for less than the work of adhesion, at 3.62 J/m²."]}, "run_times": ["search of a film's placings with PET-MAD (89 atoms): 59 s on 16 vCPUs (AMD EPYC).", "r²SCAN+rVV10 relaxation of a slab, 5 runs (44 to 89 atoms): 33 to 263 s each on 16 vCPUs (AMD EPYC, Intel Xeon)."]}